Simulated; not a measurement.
{"formula": "Mg6Ga5Sn", "space_group": "Immm", "property": "electric field gradients and quadrupole couplings", "method": {"name": "r²SCAN", "program": "dft", "known_error": "In our tests on 74 crystals, 83 quadrupole couplings of various elements lay typically 10% from the measured ones, and within 25% four times in five, though small ones can be far off."}, "notes": ["The gradients are for atoms at rest. Vzz is the tensor's principal value of largest size. A coupling is the size of eQVzz/h, for the isotope's tabulated quadrupole moment Q (Stone, IAEA, INDC(NDS)-0833, 2021). A site's number counts its element's sites in the structure's order.", "Spin–orbit coupling is left out, which can move the gradients at and beside Sn. In our tests it moved some heavy elements' by next to nothing, and Bi's in Bi₂Se₃ by over half."], "caution": "Some of these results are doubtful; see the notes after them.", "values": {"sites": {"Mg1": {"Vzz_1e21_V_per_m2": 0.13, "asymmetry": 0.61, "isotope": "25Mg", "quadrupole_coupling_size_MHz": 0.618, "highest_NQR_line_MHz": 0.174}, "Mg2": {"Vzz_1e21_V_per_m2": 0.1, "asymmetry": 0.87, "isotope": "25Mg", "quadrupole_coupling_size_MHz": 0.469, "highest_NQR_line_MHz": 0.127}, "Ga1": {"Vzz_1e21_V_per_m2": -3.98, "asymmetry": 0.33, "Vzz_axis": "along b", "isotope": "69Ga", "quadrupole_coupling_size_MHz": 16.5, "highest_NQR_line_MHz": 8.38}, "Ga2": {"Vzz_1e21_V_per_m2": -3.02, "asymmetry": 0.06, "Vzz_axis": "along b", "isotope": "69Ga", "quadrupole_coupling_size_MHz": 12.5, "highest_NQR_line_MHz": 6.25}, "Ga3": {"Vzz_1e21_V_per_m2": -3.33, "asymmetry": 0.2, "Vzz_axis": "along b", "isotope": "69Ga", "quadrupole_coupling_size_MHz": 13.8, "highest_NQR_line_MHz": 6.93}, "Sn": {"Vzz_1e21_V_per_m2": -7.32, "asymmetry": 0.05}}}, "structure": {"cell": {"a": 4.32, "b": 8.233, "c": 12.995}, "sites": [["Mg", "4g", 0, 0.2334, 0], ["Mg", "8l", 0, 0.258, 0.3312], ["Ga", "2b", 0, 0.5, 0.5], ["Ga", "4i", 0, 0, 0.1704], ["Ga", "4j", 0.5, 0, 0.3316], ["Sn", "2c", 0.5, 0.5, 0]], "relaxed_in": "r²SCAN", "starting_structure": "a calculated one from the Alexandria database"}, "ground_state": {"method": "r²SCAN", "program": "dft", "energy_above_hull_meV_per_atom": 78, "magnetic_order": "none"}, "notes_on_the_results": {"notes": ["At Ga1, a coarser mesh of k-points changes the gradient by 12%.", "At Ga2, a coarser mesh of k-points changes the gradient by 17%.", "At Ga3, a coarser mesh of k-points changes the gradient by 14%.", "By Löwdin's projections, Ga1's p orbital along the axis of Vzz holds 1.19 electrons, and the two across it 0.86 each on average; Ga2's p orbital along the axis of Vzz holds 1.15 electrons, and the two across it 0.84 each on average; Ga3's p orbital along the axis of Vzz holds 1.15 electrons, and the two across it 0.81 each on average. These counts move charge from anions to cations, so they compare only between sites with like neighbours, and to about 0.03 electron. In our tests such counts followed large changes of a gradient, but not always those of about 10%.", "At Mg1, Mg2 and Sn, a coarser mesh of k-points may change the gradient by up to a quarter, or by 0.04 × 10²¹ V/m² where it is small.", "Where the asymmetry is near 1, Vzz's sign and axis say little."]}, "run_times": {"this_property": ["r²SCAN single point with electric field gradients, 2 runs (12 atoms): 16 s (864 k-points) and 16 s (400 k-points) on 16 vCPUs (Intel Xeon).", "r²SCAN single point (12 atoms, 400 k-points): 8 s on 16 vCPUs (AMD EPYC).", "Together these used 11 vCPU-minutes."]}}